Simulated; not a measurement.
{"material": "Fm-3m TiN(100) on Pnma NiSi(111)", "family": "joints between two conductors", "design": {"substrate": "NiSi", "film": "TiN", "fit": 1}, "method": "One abrupt interface between two stoichiometric slabs in vacuum, at 0 K, with the film strained to the substrate. Indices are on the axes of each space group's standard setting. Each crystal was relaxed beforehand in r²SCAN+rVV10 in VASP. The learned potential PET-MAD ranked its faces and endings, and with D3 chose the arrangement, and but for magnetic metals and some other magnets set the film's thinning and inner displacements and each slab's far face, which DFT holds as they are. r²SCAN+rVV10 in our DFT code (PAW, 480 eV, dipole correction) relaxed up to 6 Å on each side of the interface, and the same atoms of each slab alone, for up to three pairs of endings. The values are those of the pair with the highest work of separation less the cost of its two cuts, which is the potential's less what the bare slabs gain in DFT.", "check_against_measurements": {"summary": "The works were compared with published values for 30 pairs. The 6 pairs of solid elements, whose values rest on estimated surface energies, were 0.27 J/m² off (root mean square), but the 24 of a metal on a carbide, nitride or boride, mostly measured as liquid drops and then raised by 28% (the median by which the solid metals' calculated surface energies exceed their liquids' measured surface tensions), were 1.3 J/m² too high on average, and their differences hardly beat predicting none (1.15 against 1.26 J/m²). The work functions of 41 faces, nearly all of elements, were 0.31 eV off, and 0.11 eV too low on average. Works between other compounds, and the distance, are unchecked. About a fifth of the library was added after this comparison: most of its magnets, ordered alloys and semimetals, every crystal of over 24 atoms, and those with Pr, Nd or a noble gas.", "properties": {"work of separation": {"bar": "missed, with an error in a change of 1.18 J/m², against a bar of 0.45 and 1.44 for predicting no change", "least_change_taken_as_resolved": "1.45 J/m²"}, "contact potential": {"bar": "missed, with an error in a change of 0.41 eV, against a bar of 0.30 and 0.82 for predicting no change", "least_change_taken_as_resolved": "0.45 eV"}}}, "warnings": ["Nothing tests how far the two crystals would react in time, or whether this interface could be grown. Other faces, endings or oxygen contents can give very different values."], "substrate": {"formula": "NiSi", "space_group": "Pnma", "lattice_lengths_A": [5.109, 3.329, 5.567], "face": "(111)", "cells_in_the_ending": 1, "outer_planes_before_relaxing": "Ni₂, NiSi at 1.1 Å, NiSi₂ at 1.4 Å, Si at 1.8 Å", "on_the_relaxed_bare_face": "each element's outermost atom lies at a depth of 0.0 Å for Ni and 0.7 Å for Si", "bare_work_function_eV": 4.52}, "film": {"formula": "TiN", "space_group": "Fm-3m", "lattice_lengths_A": [4.233, 4.233, 4.233], "face": "(100)", "cells_in_the_ending": 1, "outer_planes_before_relaxing": "TiN, TiN at 2.1 Å", "on_the_relaxed_bare_face": "each element's outermost atom lies at a depth of 0.0 Å for N and 0.2 Å for Ti", "note": "The lattice lengths are the unstrained crystal's, and the bare levels the strained film's.", "bare_work_function_eV": 2.81}, "fit": "9 cells of TiN(100) on 2 of NiSi(111), with [013] along [01-1], in 75.9 Å² and 188 atoms; the film is strained by −0.9% and −4.9% in the plane and +1.1% along its normal", "values": {"work_of_separation_J_per_m2": 2.31, "shortest_distance_across_A": 1.93, "contact_potential_eV": -1.71}, "standard_errors": {}, "definitions": {"work_of_separation_J_per_m2": "The energy to part the interface into two relaxed slabs, with the film still strained.", "shortest_distance_across_A": "The shortest distance between an atom of the substrate and one of the film.", "contact_potential_eV": "The film's work function less the substrate's, on the bare faces that join."}, "search": ["the learned potential PET-MAD, with D3's dispersion, relaxed 30 placings of 3 pairs of endings, and has a work of separation of 2.27 J/m² for this one", "NiSi ends, before relaxing and in one cell of its face, in Ni₂, NiSi at 1.1 Å, NiSi₂ at 1.4 Å, Si at 1.8 Å", "TiN ends, before relaxing and in one cell of its face, in TiN, TiN at 2.1 Å"], "other_endings": ["in the same DFT with NiSi ending in Ni, NiSi at 0.8 Å, NiSi₂ at 1.2 Å, Si at 1.5 Å (the cut goes through a plane of Ni₂, and leaves it partly filled, with Ni), which ranks 0.43 J/m² behind: contact potential −1.96 eV and work of separation 1.77 J/m², with a bare work function of 4.77 eV for NiSi and N–Ni nearest across (its joined cell's furthest atom, of Ni, moved 0.65 Å)", "in the same DFT with NiSi ending in NiSi, NiSi₂ at 0.4 Å, Si at 0.8 Å, Ni₂ at 1.6 Å, which ranks 0.69 J/m² behind: contact potential −2.04 eV and work of separation 1.61 J/m², with a bare work function of 4.84 eV for NiSi and N–Si nearest across (its joined cell's furthest atom, of Ti, moved 0.55 Å)"], "bonding": "shortest distance across 1.93 Å (N–Ni, the film's atom first); contacts within 1.17 times their covalent radii and 0.7 Å of both atoms' shortest: N–Ni 4.0 per nm² at 1.93–1.94 Å, Ti–Ni 11.9 per nm² at 2.43–3.27 Å, Ti–Si 7.9 per nm² at 2.67–3.07 Å", "structure": {"cell_A": [[-1.817, 6.226, 0.0], [-10.378, -6.226, 0.0], [0.0, 0.0, 38.4]], "symbols": "Si Ni Si Si Ni Si Ni Ni Si Ni Si Si Ni Si Ni Ni Si Ni Si Si Ni Si Ni Ni Si Ni Si Si Ni Si Ni Ni Si Ni Si Si Ni Si Ni Ni Si Ni Si Si Ni Si Ni Ni Si Ni Si Si Ni Si Ni Ni Si Ni Si Si Ni Si Ni Ni Si Ni Si Si Ni Si Ni Ni Si Ni Si Si Ni Si Ni Ni Ti N Ti N Ti N Ti N Ti N Ti N Ti N Ti N Ti N Ti N Ti N Ti N Ti N Ti N Ti N Ti N Ti N Ti N Ti N Ti N Ti N Ti N Ti N Ti N Ti N Ti N Ti N Ti N Ti N Ti N Ti N Ti N Ti N Ti N Ti N Ti N Ti N Ti N Ti N Ti N Ti N Ti N Ti N Ti N Ti N Ti N Ti N Ti N Ti N Ti N Ti N Ti N Ti N Ti N", "substrate_atoms": 80, "positions_from_the_learned_potential_A": [[-3.02, 2.71, 7.26], [-1.38, 1.14, 7.45], [-2.98, -0.51, 7.43], [-5.32, 0.24, 7.44], [-2.57, 4.87, 7.7], [-5.01, -2.79, 7.83], [-4.67, 3.71, 8.57], [-3.71, 1.23, 8.89], [-1.45, 1.58, 9.63], [-5.86, 0.02, 9.8], [-2.97, 4.47, 9.95], [-3.6, -0.77, 9.98], [-5.0, -2.51, 10.2], [-5.11, 2.19, 10.35], [-2.88, 2.49, 11.12], [-1.91, 0.01, 11.35], [-5.76, 0.31, 12.08], [-4.05, -1.22, 12.29], [-1.18, 3.25, 12.44], [-3.62, 4.25, 12.49], [-5.03, 2.49, 12.64], [-3.32, 0.96, 12.85], [-1.07, 1.26, 13.57], [-1.91, 4.99, 13.8], [-3.97, -0.98, 14.58], [-4.07, 3.73, 14.77], [-5.45, 1.93, 14.9], [-1.84, 3.01, 14.97], [-3.21, 1.23, 15.16], [-1.55, -0.33, 15.22], [-5.35, -0.05, 16.09], [-4.44, -2.54, 16.3], [-3.98, 4.17, 17.06], [-2.21, 2.75, 17.25], [-3.83, 1.27, 17.52], [-6.34, 1.6, 17.24], [-1.59, 0.28, 17.39], [-1.67, 4.96, 17.73], [-3.78, -0.85, 17.99], [-5.21, 2.92, 18.53], [-7.3, -3.52, 7.26], [-7.48, 1.14, 7.45], [-9.07, -0.51, 7.43], [-11.41, 0.24, 7.44], [-6.85, -1.36, 7.7], [-11.11, -2.79, 7.83], [-8.95, -2.52, 8.57], [-9.81, 1.23, 8.89], [-7.55, 1.58, 9.63], [-11.95, 0.02, 9.8], [-7.25, -1.76, 9.95], [-9.7, -0.77, 9.98], [-11.1, -2.51, 10.2], [-9.39, -4.03, 10.35], [-7.16, -3.74, 11.12], [-8.01, 0.01, 11.35], [-10.04, -5.92, 12.08], [-10.15, -1.22, 12.29], [-5.46, -2.98, 12.44], [-7.9, -1.98, 12.49], [-9.31, -3.74, 12.64], [-9.42, 0.96, 12.85], [-7.19, 1.25, 13.55], [-6.22, -1.22, 13.85], [-10.06, -0.87, 14.55], [-8.35, -2.4, 14.78], [-9.78, -4.11, 14.92], [-6.11, -3.23, 14.96], [-9.35, 1.26, 15.12], [-7.6, -0.24, 15.4], [-11.54, 0.12, 15.96], [-10.56, -2.35, 16.25], [-8.28, -2.17, 17.04], [-6.54, -3.69, 17.22], [-9.8, 0.65, 17.41], [-10.37, -4.33, 17.49], [-7.61, -0.12, 17.75], [-5.82, -1.67, 18.15], [-9.85, -1.43, 18.5], [-8.5, -3.74, 18.61], [-5.66, 2.61, 30.92], [-3.77, -1.54, 31.14], [-3.77, -1.54, 28.89], [-5.66, 2.61, 28.91], [-5.66, 2.61, 26.8], [-3.77, -1.54, 26.76], [-3.78, -1.54, 24.61], [-5.66, 2.61, 24.65], [-5.67, 2.59, 22.5], [-3.77, -1.54, 22.49], [-3.74, -1.5, 20.41], [-5.64, 2.6, 20.38], [-7.76, 0.54, 30.92], [-7.69, 2.61, 31.14], [-7.69, 2.61, 28.89], [-7.76, 0.54, 28.91], [-7.76, 0.54, 26.8], [-7.69, 2.61, 26.76], [-7.69, 2.61, 24.59], [-7.76, 0.54, 24.64], [-7.74, 0.54, 22.48], [-7.69, 2.62, 22.42], [-7.69, 2.55, 20.26], [-7.73, 0.53, 20.33], [-9.87, -1.54, 30.92], [-9.8, 0.54, 31.14], [-9.8, 0.54, 28.89], [-9.87, -1.54, 28.91], [-9.87, -1.54, 26.8], [-9.8, 0.54, 26.76], [-9.79, 0.54, 24.61], [-9.86, -1.54, 24.65], [-9.86, -1.53, 22.52], [-9.8, 0.54, 22.46], [-9.82, 0.53, 20.36], [-9.89, -1.53, 20.41], [-1.6, 2.61, 30.92], [-1.52, 4.69, 31.14], [-1.52, 4.69, 28.89], [-1.6, 2.61, 28.91], [-1.59, 2.61, 26.8], [-1.52, 4.69, 26.76], [-1.52, 4.69, 24.63], [-1.6, 2.61, 24.68], [-1.6, 2.59, 22.56], [-1.52, 4.69, 22.51], [-1.55, 4.72, 20.43], [-1.61, 2.57, 20.4], [-3.7, 0.54, 30.92], [-3.63, 2.61, 31.14], [-3.63, 2.61, 28.89], [-3.7, 0.54, 28.91], [-3.7, 0.54, 26.8], [-3.63, 2.61, 26.76], [-3.63, 2.61, 24.62], [-3.7, 0.53, 24.67], [-3.69, 0.53, 22.52], [-3.63, 2.61, 22.51], [-3.57, 2.59, 20.47], [-3.65, 0.56, 20.45], [-5.8, -1.54, 30.92], [-5.73, 0.54, 31.14], [-5.73, 0.54, 28.89], [-5.8, -1.54, 28.91], [-5.8, -1.54, 26.8], [-5.73, 0.54, 26.76], [-5.74, 0.53, 24.64], [-5.8, -1.54, 24.63], [-5.8, -1.53, 22.47], [-5.72, 0.54, 22.49], [-5.68, 0.55, 19.87], [-5.8, -1.55, 20.26], [-7.91, -3.62, 30.92], [-7.84, -1.54, 31.14], [-7.84, -1.54, 28.89], [-7.91, -3.61, 28.91], [-7.91, -3.61, 26.8], [-7.83, -1.54, 26.76], [-7.83, -1.53, 24.59], [-7.9, -3.61, 24.65], [-7.9, -3.61, 22.5], [-7.83, -1.53, 22.44], [-7.83, -1.51, 20.31], [-7.92, -3.62, 20.43], [-10.01, -5.69, 30.92], [-9.94, -3.61, 31.14], [-9.94, -3.62, 28.89], [-10.01, -5.69, 28.91], [-10.01, -5.69, 26.8], [-9.94, -3.61, 26.76], [-9.94, -3.61, 24.62], [-10.01, -5.69, 24.68], [-10.04, -5.7, 22.55], [-9.94, -3.62, 22.52], [-10.04, -3.67, 20.48], [-10.09, -5.71, 20.47], [-3.56, 4.69, 30.92], [-1.67, 0.54, 31.14], [-1.67, 0.54, 28.89], [-3.56, 4.69, 28.91], [-3.55, 4.69, 26.8], [-1.67, 0.54, 26.76], [-1.67, 0.53, 24.68], [-3.56, 4.69, 24.68], [-3.56, 4.71, 22.54], [-1.67, 0.54, 22.59], [-1.68, 0.51, 19.85], [-3.54, 4.73, 20.45]], "relaxed_positions_A": [[-3.02, 2.71, 7.26], [-1.38, 1.14, 7.45], [-2.98, -0.51, 7.43], [-5.32, 0.24, 7.44], [-2.57, 4.87, 7.7], [-5.01, -2.79, 7.83], [-4.67, 3.71, 8.57], [-3.71, 1.23, 8.89], [-1.45, 1.58, 9.63], [-5.86, 0.02, 9.8], [-2.97, 4.47, 9.95], [-3.6, -0.77, 9.98], [-5.0, -2.51, 10.2], [-5.11, 2.19, 10.35], [-2.88, 2.49, 11.12], [-1.91, 0.01, 11.35], [-5.76, 0.31, 12.08], [-4.05, -1.22, 12.29], [-1.18, 3.25, 12.44], [-3.62, 4.25, 12.49], [-5.03, 2.49, 12.64], [-3.32, 0.96, 12.85], [-1.07, 1.27, 13.56], [-1.91, 5.01, 13.81], [-3.93, -0.95, 14.58], [-4.05, 3.75, 14.79], [-5.44, 1.97, 14.9], [-1.81, 3.03, 14.98], [-3.2, 1.24, 15.16], [-1.51, -0.29, 15.26], [-5.32, -0.02, 16.05], [-4.42, -2.51, 16.28], [-3.97, 4.18, 17.1], [-2.23, 2.72, 17.23], [-3.81, 1.21, 17.58], [-6.3, 1.63, 17.26], [-1.55, 0.25, 17.46], [-1.66, 4.89, 17.82], [-3.78, -0.89, 18.09], [-5.16, 2.88, 18.59], [-7.3, -3.52, 7.26], [-7.48, 1.14, 7.45], [-9.07, -0.51, 7.43], [-11.41, 0.24, 7.44], [-6.85, -1.36, 7.7], [-11.11, -2.79, 7.83], [-8.95, -2.52, 8.57], [-9.81, 1.23, 8.89], [-7.55, 1.58, 9.63], [-11.95, 0.02, 9.8], [-7.25, -1.76, 9.95], [-9.7, -0.77, 9.98], [-11.1, -2.51, 10.2], [-9.39, -4.03, 10.35], [-7.16, -3.74, 11.12], [-8.01, 0.01, 11.35], [-10.04, -5.92, 12.08], [-10.15, -1.22, 12.29], [-5.46, -2.98, 12.44], [-7.9, -1.98, 12.49], [-9.31, -3.74, 12.64], [-9.42, 0.96, 12.85], [-7.18, 1.25, 13.56], [-6.19, -1.23, 13.82], [-10.06, -0.91, 14.58], [-8.35, -2.45, 14.77], [-9.77, -4.17, 14.95], [-6.11, -3.24, 14.97], [-9.33, 1.22, 15.15], [-7.58, -0.29, 15.35], [-11.48, 0.08, 16.05], [-10.52, -2.41, 16.33], [-8.27, -2.17, 17.04], [-6.51, -3.68, 17.24], [-9.79, 0.7, 17.51], [-10.36, -4.36, 17.58], [-7.61, -0.07, 17.64], [-5.86, -1.54, 17.87], [-9.79, -1.38, 18.57], [-8.48, -3.68, 18.67], [-5.66, 2.62, 31.05], [-3.77, -1.53, 31.27], [-3.77, -1.53, 29.02], [-5.66, 2.62, 29.04], [-5.66, 2.62, 26.92], [-3.77, -1.53, 26.89], [-3.77, -1.52, 24.73], [-5.66, 2.62, 24.77], [-5.66, 2.59, 22.61], [-3.76, -1.54, 22.6], [-3.75, -1.48, 20.48], [-5.63, 2.6, 20.45], [-7.76, 0.54, 31.05], [-7.69, 2.62, 31.27], [-7.69, 2.62, 29.02], [-7.76, 0.55, 29.04], [-7.76, 0.55, 26.92], [-7.69, 2.62, 26.89], [-7.69, 2.62, 24.71], [-7.76, 0.55, 24.77], [-7.73, 0.56, 22.61], [-7.68, 2.63, 22.54], [-7.67, 2.59, 20.44], [-7.71, 0.57, 20.48], [-9.87, -1.53, 31.05], [-9.79, 0.55, 31.27], [-9.8, 0.54, 29.02], [-9.87, -1.53, 29.04], [-9.87, -1.53, 26.92], [-9.79, 0.55, 26.89], [-9.79, 0.55, 24.74], [-9.86, -1.53, 24.76], [-9.86, -1.5, 22.61], [-9.79, 0.55, 22.54], [-9.8, 0.56, 20.39], [-9.87, -1.52, 20.5], [-1.59, 2.62, 31.05], [-1.52, 4.7, 31.27], [-1.52, 4.7, 29.02], [-1.59, 2.62, 29.04], [-1.59, 2.62, 26.92], [-1.52, 4.7, 26.89], [-1.52, 4.7, 24.74], [-1.59, 2.62, 24.8], [-1.6, 2.59, 22.66], [-1.52, 4.69, 22.61], [-1.54, 4.75, 20.48], [-1.61, 2.57, 20.49], [-3.7, 0.54, 31.05], [-3.62, 2.62, 31.27], [-3.63, 2.62, 29.02], [-3.7, 0.55, 29.04], [-3.7, 0.55, 26.92], [-3.62, 2.62, 26.89], [-3.63, 2.62, 24.72], [-3.7, 0.54, 24.79], [-3.7, 0.55, 22.64], [-3.63, 2.63, 22.6], [-3.57, 2.58, 20.57], [-3.67, 0.57, 20.58], [-5.8, -1.53, 31.05], [-5.73, 0.55, 31.27], [-5.73, 0.54, 29.02], [-5.8, -1.53, 29.04], [-5.8, -1.53, 26.92], [-5.73, 0.55, 26.89], [-5.74, 0.54, 24.77], [-5.8, -1.53, 24.78], [-5.8, -1.5, 22.62], [-5.72, 0.55, 22.64], [-5.69, 0.5, 19.85], [-5.79, -1.51, 20.53], [-7.91, -3.61, 31.05], [-7.83, -1.53, 31.27], [-7.84, -1.53, 29.02], [-7.91, -3.61, 29.04], [-7.9, -3.6, 26.92], [-7.83, -1.53, 26.89], [-7.83, -1.52, 24.73], [-7.9, -3.6, 24.76], [-7.9, -3.61, 22.59], [-7.83, -1.52, 22.56], [-7.8, -1.48, 20.4], [-7.92, -3.59, 20.51], [-10.01, -5.68, 31.05], [-9.94, -3.6, 31.27], [-9.94, -3.61, 29.02], [-10.01, -5.68, 29.04], [-10.01, -5.68, 26.92], [-9.94, -3.6, 26.89], [-9.93, -3.6, 24.73], [-10.01, -5.68, 24.79], [-10.04, -5.69, 22.65], [-9.94, -3.6, 22.6], [-10.02, -3.66, 20.55], [-10.08, -5.7, 20.56], [-3.55, 4.7, 31.05], [-1.66, 0.55, 31.27], [-1.67, 0.54, 29.02], [-3.55, 4.7, 29.04], [-3.55, 4.7, 26.92], [-1.66, 0.55, 26.89], [-1.66, 0.54, 24.79], [-3.55, 4.7, 24.79], [-3.55, 4.74, 22.64], [-1.67, 0.55, 22.68], [-1.68, 0.5, 19.91], [-3.54, 4.74, 20.55]], "largest_force_eV_per_A": 0.05}, "run_times": ["structure search with the learned potential PET-MAD and D3 (188 atoms): 292 s on 16 vCPUs (Intel Xeon).", "r²SCAN+rVV10 relaxation of a slab in our DFT code, 7 runs (80 to 188 atoms): 110 to 1,257 s each on 16 vCPUs (AMD EPYC, Intel Xeon).", "r²SCAN+rVV10 single point of a slab in our DFT code, 3 runs (188 atoms): 234 to 355 s each on 60 vCPUs (AMD EPYC, Intel Xeon).", "r²SCAN+rVV10 single point of a slab in our DFT code, 4 runs (80 to 108 atoms): 80 to 143 s each on 16 vCPUs (AMD EPYC)."]}